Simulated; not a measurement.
{"formula": "Pd7Sn", "space_group": "Fm-3m", "property": "orbital make-up of the electronic states", "method": {"name": "r²SCAN, with Löwdin's projections of the states", "program": "our DFT code", "known_error": "In our tests on 61 crystals, our DFT code and VASP agreed within 0.05 eV on a centre and 1 point on a share nine times in ten, but another choice of orbitals often changes a share by 10 to 60% of itself, and typically moves a centre by 0.1 eV, or by 0.3 for an early metal's d and 0.7 for a metal's p."}, "notes": ["Our DFT code projects the states on free atoms' orbitals, made orthogonal by Löwdin's method, and our own script averages over energy, so counts and shares are approximate.", "A shell's centre is the mean energy of the middle 80% of its filled states, over all its element's atoms, and its marks are the means around their 10% and 90% points. Its count includes its share of the bonds, so a formally empty shell has one too.", "Energies are from the Fermi level, and states are counted down to −12 eV, or −17 for Sn 5s and Sn 5p. A shell may have gaps between its marks, so its centre is a mean and needn't be a level. Weight in a distant band can pull a mark far out, and the centre too.", "Densities of states are of both spins, and are converged to about 5%, except beside narrow peaks and in dips. Those at the Fermi level are averaged over about 0.1 eV, so beside a steep edge they take in its tail.", "The rest of the states lies in shells that aren't named, such as most elements' outer s, or in no orbital, as between the atoms. Most metals' empty p shells aren't projected on, so their neighbours' counts and shares take in part of that weight.", "These states are calculated without spin–orbit coupling, which would split Sn 5p."], "structure": {"cell": {"a": 7.908}, "sites": [["Pd", "4a", 0, 0, 0], ["Pd", "24d", 0, 0.25, 0.25], ["Sn", "4b", 0.5, 0.5, 0.5]], "relaxed_in": "r²SCAN", "starting_structure": "a calculated one from the Alexandria database"}, "values": {"filled_shells": {"Pd 4d": {"electrons_per_atom": 9.3, "centre_eV": -2.53, "lower_mark_eV": -4.5, "upper_mark_eV": -0.6}, "Sn 5s": {"electrons_per_atom": 1.3, "centre_eV": -8.0, "lower_mark_eV": -9.3, "upper_mark_eV": -1.3}, "Sn 5p": {"electrons_per_atom": 2.4, "centre_eV": -4.24, "lower_mark_eV": -5.7, "upper_mark_eV": -1.7}}, "states_at_the_fermi_level_per_eV_per_atom": 1.02, "mean_states_per_eV_per_atom_in_ranges_from_the_fermi_level": {"−1.5 to 0 eV": 1.52, "−0.3 to 0 eV": 1.57, "0 to 0.3 eV": 0.64, "0 to 1.5 eV": 0.36}, "shares_at_the_fermi_level_percent": {"Pd 4d": 92, "Sn 5p": 1, "Sn 5s": 1, "the rest": 5}, "states_at_the_fermi_level_per_eV_per_atom_of_its_element": {"Pd 4d": 1.07, "Sn 5s": 0.098, "Sn 5p": 0.11}}, "ground_state": {"method": "r²SCAN", "program": "our DFT code", "energy_above_hull_meV_per_atom": 10, "magnetic_order": "none"}, "notes_on_the_results": {"notes": ["Within 1.5 eV of the Fermi level the density of states, per eV and atom and averaged over about 0.1 eV, is highest (1.87) at the lower end of that range. Within 1.5 eV of the Fermi level it is lowest (0.22) at +0.65 eV."]}, "run_times": {"this_property": ["Our DFT code, r²SCAN single point with density of states (8 atoms, 8×8×8 k-mesh, 15×15×15 k-mesh for the density of states): 24 s on 4 vCPUs (AMD EPYC)."]}}